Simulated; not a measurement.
{"formula": "ScNiSn2", "space_group": "Cmcm", "property": "Bader charges", "method": {"name": "r²SCAN, with Bader's analysis of the density", "program": "our DFT code", "known_error": "In our tests on over 100 crystals, our DFT code's and VASP's mean charges of an element differed by 0.01 e in the median, and by about 0.3 e at most, in perchlorates, where our DFT code's match a calculation with all the electrons."}, "notes": ["Sites are numbered by element in the order of the structure's list, and are given only where an element's atoms differ by 0.05 e or more.", "A Bader charge is not an oxidation state: in a salt it's usually smaller, and in an alloy it also counts how the atoms share the space.", "Our own script averages the atoms' charges, and gives any maximum of the density on a bond between two like atoms of a non-metal or metalloid to those atoms.", "Electrons between the atoms, as in an electride, count as an atom's unless the density has a maximum there.", "The values leave out spin–orbit coupling.", "The remaining notes are on the crystal's structure and ground state.", "r²SCAN puts grey tin, the reference for Sn, about 0.1 eV per atom too far below white tin, the metal (against the real difference in Mehl et al., arXiv:2010.07168). So a metal's formation energy can be about 0.1 eV too high for each Sn atom, as our fit to measured intermetallics also finds, with a wide scatter. That changes its energy above the hull only where elemental Sn is a competing phase."], "structure": {"cell": {"a": 4.117, "b": 18.968, "c": 4.238}, "sites": [["Sc", "4c", 0, 0.1116, 0.25], ["Ni", "4c", 0, 0.3268, 0.25], ["Sn", "4c", 0, 0.4531, 0.25], ["Sn", "4c", 0, 0.7479, 0.25]], "relaxed_in": "r²SCAN", "starting_structure": "a guess, made by putting other elements into a known structure and scaling its cell"}, "values": {"mean_charges_e": {"Sc": 1.54, "Ni": -0.8, "Sn": -0.37}, "charges_of_unlike_sites_e": {"Sn1": -0.73, "Sn2": -0.01}, "mean_basin_volumes_Å3": {"Sc": 13.8, "Ni": 17.0, "Sn": 26.0}}, "ground_state": {"method": "r²SCAN", "program": "our DFT code", "energy_above_hull_meV_per_atom": 173, "magnetic_order": "none"}, "run_times": {"this_property": ["Our DFT code, r²SCAN single point with Bader charges (8 atoms, 560 k-points): 49 s on 4 vCPUs (Intel Xeon)."]}}